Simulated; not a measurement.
{"series": "The residual resistivity of Ir (fcc) with Mo on sites of Ir", "what_changes": "their number", "about": "These values are gathered from the members' own records, and the series may have further members that aren't given here. A pair of members is compared in the methods that have both. The methods disagree on it if two put it in opposite orders, each by more than any stated margin, and it's otherwise too close to tell if one is within that margin. Signs are counted likewise. A percentage is null where the mean size is within the margin. Agreement between methods doesn't show that they're right.", "quantities": [{"quantity": "the residual resistivity, in µΩ·cm", "methods_and_checks": ["The Kubo–Greenwood formula on plane-wave DFT in VASP, with our own extrapolation from an added scattering rate η to none, in three random supercells of about 200 sites, with their atoms at rest after relaxations by a learned potential and then PBEsol. The cells' scatter leaves a value unsure by several per cent or more, in all the methods alike, so close members' order is unsure. We didn't calculate whether a crystal would hold so much disorder. We compared about 680 of our results with about 3 defects for each 100 sites, in PBEsol, with the dilute limit by another method and program, which they needn't match exactly. In hosts with ample carriers, about 530 defects with no spin gave a median of 0.99 times that limit, with four fifths between 0.78 and 1.22 times, and all between 0.3 and 2.5. Another 70 weak scatterers, whose limit is under 5 µΩ·cm, gave 0.8 to 2.3 times, and 34 that were run with spin 0.2 to 1.9. In semimetals and other hosts with few carriers, 46 gave 0.1 to 3.3 times. That leaves out the cases that we call unresolved and ten whose guests lay in another place, and no larger amount was compared. The functionals share these errors, so their spread is no bound on them. This method narrowly passed its lab check on crystals. r²SCAN (or PBEsol, for three with moments) was off by a factor of 1.32 on average, where our limit for passing is 1.35, against the measured residual resistivities of 21 crystals with 2 to 26% of vacancies or solutes. It gave 0.6 to 1.3 times the measured value, but 3.5 times for one nitride whose perfect crystal is unstable. It put in the right order all ten pairs that differ only in amount, and whose measured values differ by over 20%. None had interstitials or exchanged atoms, and none was of NiAl, TiN, Ru, Mo, Rh or Ir."], "members": [{"member": "2.9 for each 100 of all its sites", "note": "Spin–orbit coupling, which these values lack, raised the resistivity of a lone defect of their sort by 25% in our other runs.", "r²SCAN": 5.5, "PBEsol": 5.0, "LDA": 5.1}, {"member": "5.8 for each 100 of all its sites", "note": "Spin–orbit coupling, which these values lack, raised the resistivity of a lone defect of their sort by 25% in our other runs.", "r²SCAN": 11.6, "PBEsol": 10.5, "LDA": 10.7}, {"member": "12.0 for each 100 of all its sites", "note": "Spin–orbit coupling, which these values lack, raised the resistivity of a lone defect of their sort by 25% in our other runs.", "r²SCAN": 22.3, "PBEsol": 21.6, "LDA": 21.0}], "agreement": {"margin": 2.0, "all methods": {"on_each_member's_sign": {"agree": 3, "disagree": 0}, "on_each_pair's_order": {"agree": 3, "disagree": 0}}, "PBEsol against r²SCAN": {"on_each_member's_sign": {"agree": 3, "disagree": 0}, "on_each_pair's_order": {"agree": 3, "disagree": 0}, "mean_difference": -0.767, "mean_absolute_difference_as_percent_of_the_mean_size": 5.8, "mean_absolute_difference_in_changes_between_members_as_percent_of_their_mean_size": 3.6}, "LDA against r²SCAN": {"on_each_member's_sign": {"agree": 3, "disagree": 0}, "on_each_pair's_order": {"agree": 3, "disagree": 0}, "mean_difference": -0.867, "mean_absolute_difference_as_percent_of_the_mean_size": 6.6, "mean_absolute_difference_in_changes_between_members_as_percent_of_their_mean_size": 5.4}}}]}